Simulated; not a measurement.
{"formula": "BaMg6Ga2", "space_group": "P4/mmm", "property": "optical response and colour of a metal", "method": {"name": "r²SCAN", "program": "dft", "known_error": "In our tests on 21 metals, its reflectance near 633 nm missed the measured one by 4 percentage points in the median, but by 19 to 28 in copper, TiN and AuAl₂, and in an earlier test by 38 in VN."}, "notes": ["The spectrum is that of independent particles, without local fields or spin–orbit coupling. The free electrons' damping isn't calculated, but taken as 0.1 eV. The transitions between bands are smeared by 0.1 eV, and their lifetimes, which would smooth peaks and dips, are left out.", "A reflectance is a flat surface's at normal incidence, and the colour is that of its mirror reflection in daylight. They and ε are means over polarisations. The film is free-standing and has that mean ε, and the sunlight is AM1.5G. The sphere is far smaller than the wavelength, and a value for a range is a mean over photon energy. The dip is the lowest clear local minimum from 390 to 750 nm, and its place is only rough.", "The lowest plasmon is taken as the first energy at which ε₁ rises through zero with an ε₂ under 2, or under 5 if that zero is sharp. The strongest peak of energy loss can lie far higher. Over 8 eV ε₁ often grazes zero, so the plasmon can be many eV wide, and another zero could have counted. Its energy hasn't been tested against measurement."], "structure": {"cell": {"a": 4.722, "c": 9.84}, "sites": [["Ba", "1a", 0, 0, 0], ["Mg", "1b", 0, 0, 0.5], ["Mg", "1d", 0.5, 0.5, 0.5], ["Mg", "4i", 0, 0.5, 0.2886], ["Ga", "2h", 0.5, 0.5, 0.1341]], "relaxed_in": "r²SCAN", "starting_structure": "a calculated one from the Alexandria database"}, "values": {"unscreened_plasma_energy_of_free_electrons_eV": 5.11, "least_unscreened_plasma_energy_over_polarisations_eV": 4.89, "polarisation_of_plasmon_and_onset": "along c", "lowest_plasmon_eV": 10.87, "interband_onset_eV": null, "reflectance_percent": {"450 nm": 69, "550 nm": 70, "633 nm": 68, "650 nm": 68}, "permittivity_at_633_nm": {"ε1": -12, "ε2": 22}, "dip_in_reflectance": {"wavelength_nm": 620, "reflectance_percent": 68}, "interband_ε2": {"0.5 eV": 61, "0.75 eV": 38, "1 eV": 33, "1.25 eV": 44, "1.5 eV": 33, "2 eV": 21, "3 eV": 9.8, "5 eV": 1.9}, "plasmonic_quality_−ε1/ε2_at_633_nm": 0.57, "colour_CIELAB": {"L*": 87, "a*": -1, "b*": 0, "C*": 1}, "sunlight_absorbed_by_an_opaque_piece_percent": 29, "daylight_through_a_10_nm_film_percent": 20, "width_of_hyperbolic_range_eV": 0.0, "absorption_of_a_small_sphere_in_water_um2_per_um3": {"400 to 700 nm": 13, "700 to 1350 nm": 3.7}, "mean_interband_ε2_from_800_to_2500_nm": 40}, "ground_state": {"method": "r²SCAN", "program": "dft", "energy_above_hull_meV_per_atom": 15, "magnetic_order": "none"}, "notes_on_the_results": {"notes": ["The free electrons' plasma energy is 5.11 eV (4.9 across c and 5.5 along c). The plasmon is given for light polarised along c, where the crystal conducts best. With the transitions between bands, the lowest plasmon lies at 10.87 eV, where that polarisation's ε₁ rises through zero and ε₂, with the free electrons' part, is 0.22.", "Up to 8 eV, the mean ε₂ of the transitions between bands has a local peak of 44 at 1.3 eV. For light polarised along c, the ε₂ of the transitions between bands is already over 1 at 0.3 eV, the lowest energy that is looked at, so no onset is given. A clear window, in which it stays under 1 just above the plasmon, is looked for only where the plasmon lies under 5 eV.", "At 633 nm, depending on the polarisation, it reflects 67% across c and 70% along c, a contrast of 4 points by the unrounded values.", "The absorption of a small sphere of it in water has no strong, clear peak between 0.5 and 5 eV, but rises to 315 μm² per μm³ by 5 eV. The sphere's plasmon needs ε₁ near −3.5 and a small ε₂.", "From 1.06 eV to 1.28 eV, ε₁ is negative for one polarisation and positive for another. But to count as hyperbolic it has to be larger in size than ε₂ in both, and no such range is 0.05 eV wide. Within that stretch it comes nearest at 1.20 eV, where ε is 2.4 + 38i across c and −23 + 56i along c."]}, "run_times": {"this_property": ["r²SCAN single point with independent-particle optics (9 atoms, 294 k-points, 147-point k-mesh for the optics, 117 bands, k·p interpolation between the k-points): 71 s on 4 vCPUs (AMD EPYC)."]}}